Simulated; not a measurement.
{"formula": "BaVF5", "space_group": "C2/c", "property": "dielectric response", "method": {"name": "r²SCAN+U (U = 1 eV on V) finite displacements for the vibrations and the Born charges, by forces and Berry phases, and HSE06 perturbation theory for the electronic permittivity, at 0 K, in its magnetic order", "program": "dft", "known_error": "In our tests of this method on magnetic insulators in which HSE06 gave a value, most of them with a U, the electronic permittivity was typically 5% from the measured one (12 crystals, whose mean errors reached 10%), and the static one typically 7% (15, many measured at room temperature, whose mean errors reached 21%)."}, "notes": ["Perturbation theory here doesn't take r²SCAN with spin, so the electronic permittivity is HSE06's, on the same structure.", "The indices and the reflectance, at normal incidence, hold well below the gap and above the vibrations, and the polarisability is by Clausius and Mossotti's relation. A single permittivity is a mean over directions, and the single index and the reflectance follow from the mean electronic permittivity. The principal indices are listed lowest first, and the birefringence is their spread.", "Tensors have x along a and y in the plane of a and b, and a Born tensor is that of the atom at its site's listed position, with a row for each direction of the field. An element's sites are numbered in the structure's order.", "The listed frequencies are harmonic, at Γ and transverse, with each degenerate set given once. Stability away from Γ wasn't calculated.", "The remaining notes are on the crystal's structure and ground state.", "In our tests on five chlorides and bromides, the gap in r²SCAN with a U was up to 1.5 eV too narrow. We have tested no fluoride, whose gap may be several eV too narrow.", "r²SCAN+U can choose the wrong magnetic order, or give one to a crystal that really has none."], "caution": "Some of these results are doubtful; see the notes after them.", "structure": {"cell": {"a": 9.72, "b": 7.038, "c": 8.095, "beta": 114.36}, "sites": [["Ba", "4e", 0, 0.449, 0.25], ["V", "4a", 0, 0, 0], ["F", "4e", 0, 0.06, 0.25], ["F", "8f", 0.0132, 0.2714, 0.9709], ["F", "8f", 0.2124, 0.0193, 0.6071]], "relaxed_in": "r²SCAN+U (U = 1 eV on V)", "starting_structure": "a calculated one from the Alexandria database"}, "values": {"static_permittivity": 6.47, "electronic_permittivity": 2.11, "ionic_permittivity": 4.36, "refractive_index": 1.45, "principal_refractive_indices": [1.434, 1.459, 1.469], "birefringence": 0.036, "reflectance_below_the_gap": 0.034, "electronic_polarisability_Å3_per_formula_unit": 8.16, "static_permittivity_tensor": [[6.05, 0, 0.17], [0, 7.62, 0], [0.17, 0, 5.74]], "electronic_permittivity_tensor": [[2.14, 0, 0.04], [0, 2.13, 0], [0.04, 0, 2.07]], "born_charges_e": [{"site": "Ba", "mean": 2.7, "tensor": [[2.76, 0, 0.09], [0, 2.76, 0], [0.1, 0, 2.59]]}, {"site": "V", "mean": 3.37, "tensor": [[3.54, -0.15, 0.3], [-0.06, 3.53, 0.02], [0.29, 0.11, 3.02]]}, {"site": "F1", "mean": -1.15, "tensor": [[-0.75, 0, 0.57], [0, -0.94, 0], [0.57, 0, -1.76]]}, {"site": "F2", "mean": -1.24, "tensor": [[-0.7, -0.09, 0.19], [-0.09, -2.0, 0.13], [0.19, 0.13, -1.01]]}, {"site": "F3", "mean": -1.22, "tensor": [[-2.08, -0.14, -0.68], [-0.12, -0.67, -0.05], [-0.68, -0.05, -0.91]]}], "infrared_active_frequencies_cm-1": [93, 102, 104, 135, 138, 154, 179, 198, 206, 236, 247, 255, 279, 289, 290, 383, 391, 473, 475, 537, 568], "permittivity_that_each_adds": [0.54, 0.17, 0.99, 0.37, 0.79, 0.0, 0.0, 0.07, 0.0, 0.02, 0.01, 0.01, 0.0, 0.33, 0.01, 0.03, 0.27, 0.01, 0.35, 0.38, 0.01], "other_optical_frequencies_cm-1": [16, 31, 47, 91, 102, 129, 140, 188, 227, 237, 238, 252, 274, 406, 431, 435, 560, 563], "highest_polar_longitudinal_frequency_cm-1": 671}, "ground_state": {"method": "r²SCAN+U", "program": "dft", "energy_above_hull_meV_per_atom": 62, "magnetic_order": "antiferromagnetic"}, "notes_on_the_results": {"notes": ["Of the 4.36 that the ions add to the mean permittivity, 0.99 comes from the vibration at 104 cm⁻¹ (kinetic energy 74% F and 21% Ba), 0.79 from that at 138 cm⁻¹ (52% F and 41% Ba) and 0.54 from that at 93 cm⁻¹ (51% F, 34% Ba and 15% V). The polar vibrations' mean frequency, weighted by what each adds and taken over inverse squares, is 134 cm⁻¹.", "The lowest optical vibration's kinetic energy is 99% F, and the highest one's 60% F and 40% V.", "The lowest frequency is too near zero to tell whether the crystal would distort, since for such a vibration a real one under 20 cm⁻¹ can't be told from an imaginary one.", "The structure's symmetry forbids piezoelectricity.", "For comparison, the crystal was relaxed again and calculated wholly in PBEsol, with a U of 2.4 eV on V. Its volume there is 1.5% smaller. Its gap on the k-mesh is then 1.85 eV. That gives a mean electronic permittivity of 2.33 and a static one of 7.01, with the lowest vibration at 31 cm⁻¹. That relaxation, and any run in PBEsol with phonons or Berry phases, count in this record's times, but not in its values.", "The remaining notes are on the crystal's structure and ground state.", "The crystal lies 62 meV per atom above another structure of this formula, one built by analogy with a form of BaMnF₅, in space group P2_12_12_1."]}, "run_times": {"this_property": ["r²SCAN+U finite-difference Γ-point phonons with their ground state (14 atoms, 75 k-points, spin-polarised): 6.7 min on 16 vCPUs (AMD EPYC).", "r²SCAN+U single point with Berry-phase polarisation, 22 runs (14 atoms, 100 k-points, spin-polarised): 10 to 37 s each on 16 vCPUs, summing to 7.9 min.", "HSE06 single point (14 atoms, 18 k-points, spin-polarised): 2.4 min on 16 vCPUs (AMD EPYC).", "HSE06 DFPT permittivity and Born charges with their ground state (14 atoms, 18 k-points, further k-points of its own for the field's response, spin-polarised): 3.6 min on 32 vCPUs (Intel Xeon).", "PBEsol+U single point, 4 runs (14 atoms, spin-polarised): from 9 s (30 k-points, light settings) to 23 s (45 k-points) on 4 vCPUs (AMD EPYC), summing to 55 s.", "PBEsol+U single point (14 atoms, 192 k-points, spin-polarised): 18 s on 16 vCPUs (AMD EPYC).", "PBEsol+U search for the lowest filling of the orbitals, 2 runs (14 atoms, spin-polarised, light settings): 7 s (15 k-points) and 40 s (12 k-points) on 4 vCPUs (AMD EPYC).", "PBEsol+U relaxation (14 atoms, 45 k-points, spin-polarised, 5 steps): 16 s on 16 vCPUs (AMD EPYC).", "PBEsol+U single point with band energies, 2 runs (14 atoms, 192 k-points, spin-polarised): 20 s (bands at 48 k-points) and 42 s (bands at 179 k-points) on 16 vCPUs.", "PBEsol+U DFPT Γ-point phonons, permittivity and Born charges with their ground state (14 atoms, 75 k-points, 144-point k-mesh for the field's response in a reduced basis, 600-point k-mesh for the sum of the electric susceptibility, spin-polarised): 22 min on 16 vCPUs (AMD EPYC).", "Together these used 13 vCPU-hours."]}}